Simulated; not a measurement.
{"formula": "Y5GeAs4", "space_group": "I4/m", "property": "optical response and colour of a metal", "method": {"name": "r²SCAN", "program": "dft", "known_error": "In our tests on 21 metals, its reflectance near 633 nm missed the measured one by 4 percentage points in the median, but by 19 to 28 in copper, TiN and AuAl₂, and in an earlier test by 38 in VN."}, "notes": ["The spectrum is that of independent particles, without local fields or spin–orbit coupling. The free electrons' damping isn't calculated, but taken as 0.1 eV. The transitions between bands are smeared by 0.1 eV, and their lifetimes, which would smooth peaks and dips, are left out.", "A reflectance is a flat surface's at normal incidence, and the colour is that of its mirror reflection in daylight. They and ε are means over polarisations. The film is free-standing and has that mean ε, and the sunlight is AM1.5G. The sphere is far smaller than the wavelength, and a value for a range is a mean over photon energy. The dip is the lowest clear local minimum from 390 to 750 nm, and its place is only rough.", "The lowest plasmon is taken as the first energy at which ε₁ rises through zero with an ε₂ under 2, or under 5 if that zero is sharp. The strongest peak of energy loss can lie far higher. Over 8 eV ε₁ often grazes zero, so the plasmon can be many eV wide, and another zero could have counted. Its energy hasn't been tested against measurement."], "structure": {"cell": {"a": 9.23, "c": 5.823}, "sites": [["Y", "2a", 0, 0, 0], ["Y", "8h", 0.1981, 0.3987, 0], ["Ge", "2b", 0, 0, 0.5], ["As", "8h", 0.0996, 0.6999, 0]], "relaxed_in": "r²SCAN", "starting_structure": "a calculated one from the Alexandria database"}, "values": {"unscreened_plasma_energy_of_free_electrons_eV": 2.85, "least_unscreened_plasma_energy_over_polarisations_eV": 2.62, "polarisation_of_plasmon_and_onset": "along c", "lowest_plasmon_eV": 16.09, "interband_onset_eV": null, "reflectance_percent": {"450 nm": 31, "550 nm": 31, "633 nm": 32, "650 nm": 33}, "permittivity_at_633_nm": {"ε1": 3.9, "ε2": 8.0}, "dip_in_reflectance": {"wavelength_nm": 490, "reflectance_percent": 30}, "interband_ε2": {"0.5 eV": 22, "0.75 eV": 15, "1 eV": 14, "1.25 eV": 13, "1.5 eV": 11, "2 eV": 7.8, "3 eV": 7.8, "5 eV": 9.1}, "colour_CIELAB": {"L*": 63, "a*": 2, "b*": 0, "C*": 2}, "sunlight_absorbed_by_an_opaque_piece_percent": 61, "daylight_through_a_10_nm_film_percent": 48, "width_of_hyperbolic_range_eV": 0.0, "absorption_of_a_small_sphere_in_water_um2_per_um3": {"400 to 700 nm": 15, "700 to 1350 nm": 9.6}, "mean_interband_ε2_from_800_to_2500_nm": 14}, "ground_state": {"method": "r²SCAN", "program": "dft", "energy_above_hull_meV_per_atom": 56, "magnetic_order": "none"}, "notes_on_the_results": {"notes": ["The free electrons' plasma energy is 2.85 eV (2.6 across c and 3.3 along c). The plasmon is given for light polarised along c, where the crystal conducts best. That polarisation's ε₁ first rises through zero at 0.92 eV, but with an ε₂ of 13 that is too damped to count as a plasmon. The lowest zero that is sharp, or has little loss, is the plasmon at 16.09 eV.", "Up to 8 eV, the mean ε₂ of the transitions between bands has local peaks of 9.2 at 4.7 eV and 7.7 at 7.8 eV. For light polarised along c, the ε₂ of the transitions between bands is already over 1 at 0.3 eV, the lowest energy that is looked at, so no onset is given. A clear window, in which it stays under 1 just above the plasmon, is looked for only where the plasmon lies under 5 eV.", "The absorption of a small sphere of it in water has no strong, clear peak between 0.5 and 5 eV, but rises to 43 μm² per μm³ by 5 eV. The sphere's plasmon needs ε₁ near −3.5 and a small ε₂.", "From 5.51 eV to 5.77 eV, ε₁ is negative for one polarisation and positive for another, and that is the widest of several such stretches. But to count as hyperbolic it has to be larger in size than ε₂ in both, and no such range is 0.05 eV wide. Within that stretch it comes nearest at 5.67 eV, where ε is −0.15 + 8.1i across c and 0.16 + 8.1i along c."]}, "run_times": {"this_property": ["r²SCAN single point with independent-particle optics (10 atoms, 256 k-points, 128-point k-mesh for the optics, 159 bands, k·p interpolation between the k-points): 83 s on 4 vCPUs (AMD EPYC)."]}}